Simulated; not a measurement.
{"property": "core-level binding energies and their shifts (XPS)", "surface": "aminated monoclinic HfO₂(001), with 3.8 bridging NH₂ and 3.8 bridging OH per nm²", "species": "N2H4 (hydrazine), adsorbed whole. 1 of its N is bonded to 1 Hf of the surface. It donates 2 hydrogen bonds and accepts 1 hydrogen bond.", "structure_from": "r²SCAN+rVV10 in our DFT code relaxed it, after a search with a learned potential. It's the lowest structure found in which the adsorbate stays whole, and its reactions, which may lead lower, weren't searched for. In that functional it lies at -1.20 eV from the clean slab and the free adsorbate.", "series": ["Core levels after adsorption of N2H4 on monoclinic HfO₂(001), changing how the surface is ended"], "slab": "The slab was cut from the bulk crystal, with 4 trilayers, of which the lowest is held. NH₃ was split on it, at places that were sought with the learned potential PET-MAD and ranked in r²SCAN+rVV10. Its back has the same ending, which is held too. Here its cell has 28 H, 10 N, 64 O and 32 Hf in all, on 1.06 nm², which makes 0.95 of the added species per nm². The clean face is metastable, as a rearranged form of a slab of 128 atoms lies about 0.5 eV lower in r²SCAN+rVV10.", "definition": "A binding energy is the energy that takes one electron out of that atom's core shell, with the other electrons relaxed and the nuclei held, as in the main line of an X-ray photoelectron spectrum (XPS). It counts from the clean face's vacuum level, with the substrate's own lines held where they are on the clean face, as spectra are aligned in practice. A measured spectrum counts from the sample's Fermi level, and so lies several eV lower, so it's the distances between the lines here, the substrate's included, that compare with one. A shift is this line less the other, so that a positive one is a higher binding energy. Its initial-state part is the change in the depth of the shell's Kohn–Sham level without a hole, and its final-state part is the rest, which is negative where the hole is better screened. Satellites, multiplets and vibrations are left out.", "method": "Plane-wave PAW DFT in VASP 6.6.1, in r²SCAN, HSE06 and PBEsol, all on that one structure, with a cutoff of 450 eV, real-space projectors, Gaussian smearing of 0.05 eV, the Γ point, and the Coulomb kernel cut off across the vacuum. The PAW files are H, N_GW, O and Hf_sv_GW. Each energy is the difference of two self-consistent total energies, with and without the hole (ΔSCF). The hole is spherical and has no spin, and the rest of the core is frozen. The runs have no spin. The electron leaves the slab. Our own classical correction turns the thin slab, with a hole in every cell, into a thick solid with one hole. It treats the hole as a charge in a layered dielectric (after Komsa and Pasquarello, Phys. Rev. Lett. 110, 095505, 2013), whose permittivity is the slab's own answer to a field in r²SCAN. With a hole the bands' fillings are held, with few or no empty bands, so VASP's warnings of too few bands and of their order are expected. The energy is minimised until a step gains under 3 meV, or for at most 16 steps (twice, if those still gain over 30), in PBEsol from the ground state's orbitals, and then in each other functional from the last one's. That aims at the state which grows out of the ground state, though where the hole pulls an empty level down, electrons can drift into it. Charges are Bader's, from critic2, and count the hole's own. They're only a rough guide to a shift, since a hole makes its atom's basin swell, and the border between two atoms of one element moves easily. So a species' gain of Bader electrons overstates what the hole draws from the slab, most of all where its atom is bonded to the surface. A bond here is a distance within about 0.4 Å of the sum of two covalent radii.", "scale": "The calculation gives only differences, so each functional is made to match one measured line of each element, which no shift depends on: N 1s at 405.52 eV in NH3 gas (as given by Jana and Herbert, 2023); Hf 4f7/2 at 14.2 eV from the Fermi level in hafnium (as given by the X-Ray Data Booklet), with HSE06 made to match r²SCAN on HfCl4 gas instead; O 1s at 539.9 eV in H2O gas (as given by Ozaki et al., 2016). ", "known_errors": "Our lab check was on OH, water and small molecules on oxides, half of them on TiO₂. r²SCAN missed 14 measured shifts between two lines of one element in one sample by 0.30 eV on average, or 11% of their mean size (HSE06 by 0.31 eV and PBEsol by 0.29 eV), and by 1.1 at most, and had the right sign in 14 of the 14 of 0.2 eV or more. It missed 4 distances between lines of unlike elements by 0.34 eV on average, or 0.16% (HSE06 by 0.26 eV and PBEsol by 0.53 eV), and by 0.5 at most. That met our own marks. It had no case like this one, with such a species on this sort of substrate, so these values' errors may be larger. A transition metal's own line in a compound is less sure: r²SCAN missed 6 measured shifts of Ti, Cr, Fe and Co between gases by 0.45 eV on average, or 18% (HSE06 by 0.30 eV). The scale of Hf is set in a metallic crystal, and carries over to other materials less well. On such scales r²SCAN's binding energies of gases were off from measurements by -0.1 to +0.1 eV for Sn, -1.2 to -0.3 eV for Ti, -1.1 to -0.3 eV for Cr, +0.3 to +0.4 eV for Fe and +0.2 to +0.9 eV for Co (at most 0.3%), and no other element was tested. A distance between such a line and another element's has that error too, and shifts between like compounds should be surer. On the molecules by which we chose the PAW files, r²SCAN's shifts differed on average from those of all-electron PySCF, whose whole core relaxes, by 0.04 eV for N (1%; 8 molecules; 0.02 eV in the final-state part alone), 0.04 eV for Hf (2%; 3 molecules; 0.25 eV in the final-state part alone) and 0.03 eV for O (2%; 8 molecules; 0.05 eV in the final-state part alone). In tests on a few insulators and semiconductors, a line moved by 0.03 eV on average and 0.16 at most with the holes twice as far apart, at the same coverage (21 holes, in PBEsol); by 0.03 eV on average and 0.10 at most with a thicker slab (9 holes, in PBEsol); by 0.01 eV on average and 0.08 at most with a finer k-mesh (15 holes, in PBEsol); by 0.03 eV on average and 0.13 at most with a cutoff of 600 eV and exact projectors (9 holes, in r²SCAN). Between our thin slabs of one compound, the distance of the substrate's own lines from each other varies by up to about 0.4 eV (0.7 in SrTiO₃). No shift of a surface species from a free molecule was checked against measurements, and such a one also has the error of the face's vacuum level. The lines are for this coverage, and include the field of the species in the other cells. In three PBEsol tests outside metals, a quarter of the coverage moved a line by 0.14 to 0.37 eV, or 14 to 27% of the species' change to the vacuum level. A line also depends on its structure: bonds 0.02 Å shorter moved one molecule's Hf 4f by 0.22 eV.", "substrate": {"about": "Its own lines are of a hole on one atom near the clean slab's middle, which is only 5 Å under its outermost atoms, moved by their initial-state shifts to the mean of that element's atoms there.", "binding_energy_eV": {"Hf 4f7/2": {"r²SCAN": 20.8, "HSE06": 20.77, "PBEsol": 20.41}, "O 1s": {"r²SCAN": 534.71, "HSE06": 534.7, "PBEsol": 534.81}}, "standard_deviation_of_those_atoms'_levels_in_r²SCAN_eV": {"Hf": 0.02, "O": 0.16}, "electronic_permittivity_in_the_slab's_middle_in_r²SCAN": 4.3, "change_of_the_vacuum_level_from_the_clean_face's_in_r²SCAN_eV": -0.59}, "lines": [{"line": "N 1s", "atom": "N1", "which_is": "N in N2H4, bonded to 2 H and N, and to Hf of the surface", "atoms_like_it_with_itself": 1, "bond_lengths_ang": {"H": [1.02, 1.02], "N": [1.43], "surface Hf": [2.44]}, "hydrogen_bonds": ["donated to O, 2.20 Å from the H"], "height_over_the_clean_face's_outermost_heavy_atom_ang": 1.0, "binding_energy_eV": {"r²SCAN": 405.37, "HSE06": 405.45, "PBEsol": 405.33}, "shifts": [{"from": "free N2H4's N bonded to 2 H and N", "eV": {"r²SCAN": -0.59, "HSE06": -0.54, "PBEsol": -0.67}, "initial-state_part_in_r²SCAN_eV": 1.33, "final-state_part_in_r²SCAN_eV": -1.92}], "in_r²SCAN": {"bader_charge_without_and_with_the_hole_e": [-0.9, -1.0], "species'_gain_of_bader_electrons_with_the_hole": 0.18, "correction_for_the_hole's_images_already_included_eV": 3.34}}, {"line": "N 1s", "atom": "N2", "which_is": "N in N2H4, bonded to 2 H and N", "atoms_like_it_with_itself": 1, "bond_lengths_ang": {"H": [1.01, 1.02], "N": [1.43]}, "hydrogen_bonds": ["accepted from N, 2.25 Å from the H", "donated to O, 2.06 Å from the H"], "height_over_the_clean_face's_outermost_heavy_atom_ang": 1.9, "binding_energy_eV": {"r²SCAN": 405.01, "HSE06": 405.1, "PBEsol": 404.96}, "shifts": [{"from": "free N2H4's N bonded to 2 H and N", "eV": {"r²SCAN": -0.95, "HSE06": -0.9, "PBEsol": -1.04}, "initial-state_part_in_r²SCAN_eV": 0.65, "final-state_part_in_r²SCAN_eV": -1.6}], "in_r²SCAN": {"bader_charge_without_and_with_the_hole_e": [-0.83, -0.92], "species'_gain_of_bader_electrons_with_the_hole": 0.17, "correction_for_the_hole's_images_already_included_eV": 3.47}}, {"line": "Hf 4f7/2", "atom": "Hf3", "which_is": "surface Hf bonded to 5 O and N, and to N of the species", "atoms_like_it_with_itself": 1, "bond_lengths_ang": {"O": [2.01, 2.07, 2.11, 2.16, 2.24], "N": [2.23], "species N": [2.44]}, "height_over_the_clean_face's_outermost_heavy_atom_ang": -1.2, "binding_energy_eV": {"r²SCAN": 20.61, "HSE06": 20.57, "PBEsol": 20.23}, "shifts": [{"from": "the substrate's own line", "eV": {"r²SCAN": -0.19, "HSE06": -0.2, "PBEsol": -0.19}, "initial-state_part_in_r²SCAN_eV": -0.33, "final-state_part_in_r²SCAN_eV": 0.14}], "in_r²SCAN": {"bader_charge_without_and_with_the_hole_e": [2.6, 2.72], "correction_for_the_hole's_images_already_included_eV": 3.01}}], "agreement_of_the_functionals": {"shifts_whose_sign_they_agree_on": 3, "shifts_whose_sign_they_disagree_on": 0, "their_mean_span": "0.10 eV, or 17% of the shifts' mean size"}, "clean_face's_top_atoms'_binding_energies_in_r²SCAN_eV": ["N bonded to 2 H and 2 Hf, 0.0 Å deep: 402.16", "Hf bonded to 5 O and N, 1.3 Å deep: 20.60", "Hf bonded to 6 O and N, 1.6 Å deep: 20.81"], "structure": {"about": "In Å, with z along the outward normal. The atoms with lines are numbered, and the rest of the species and the slab's nearest atoms follow.", "cell_ang": [[10.179, 0.0, 0.0], [0.0, 10.368, 0.0], [0.0, 0.0, 25.0]], "atoms": ["N1 0.00 0.00 0.00", "N2 -0.81 0.76 0.90", "Hf3 -0.93 -0.51 -2.20", "H -1.77 0.67 0.55", "H -0.76 0.37 1.84", "H 0.12 -0.96 0.31", "H 0.93 0.42 -0.06", "O -2.48 0.45 -1.37", "O 0.28 1.07 -2.79", "O -1.48 -1.99 -3.59", "H 1.57 -0.83 -1.66", "O 0.95 -1.55 -1.94", "O 2.68 0.44 -1.39", "H -1.03 2.42 -0.61", "N -1.74 -2.16 -0.95", "O -1.98 0.52 -3.88", "H -1.12 -2.90 -0.65", "H -2.30 -1.90 -0.14", "H -3.56 -0.76 -1.58", "N -1.71 3.06 -0.99", "H -2.24 3.40 -0.19", "H 2.87 -1.86 -0.17", "Hf 2.08 2.00 -2.56", "Hf -3.02 2.00 -2.55", "Hf -0.40 1.63 -4.80", "Hf -3.00 -3.18 -2.56", "O -4.18 -1.50 -1.86", "Hf -2.61 -0.99 -5.23", "H 2.88 3.35 -0.17"]}, "run_times": ["the ground state of a slab in VASP, in PBEsol and then r²SCAN and then HSE06, with its answer to a field (134 atoms): 1,949 s on 16 vCPUs (Intel Xeon).", "a core hole of a slab in VASP, in PBEsol and then r²SCAN and then HSE06, 3 runs (134 atoms): 1,195 to 1,519 s each on 16 vCPUs (AMD EPYC, Intel Xeon)."]}